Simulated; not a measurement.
{"formula": "MnNbMoO6", "space_group": "P4_2nm", "property": "band gap", "method": {"name": "HSE06, without phonons or spin–orbit coupling", "program": "dft", "known_error": "In our tests on 44 magnetic insulators of 3d metals, HSE06 missed the measured gap, mostly an edge of absorption, by 0.7 eV on average, and was usually too wide."}, "notes": ["Whether the gap is direct is judged in the zone of the magnetic cell, which is twice as large as the crystal's primitive cell and folds its bands.", "An atomic sphere holds only a third to three quarters of a 4d or 5d ion's spin.", "The remaining notes are on the crystal's structure and ground state.", "The gap in r²SCAN+U may be too narrow, but a U on Mo or W can also open a gap in a crystal that is really a metal.", "r²SCAN+U can choose the wrong magnetic order, or give one to a crystal that really has none."], "caution": "Some of these results are doubtful; see the notes after them.", "values": {"band_gap_eV": 1.73, "gap_type": "indirect", "least_direct_gap_eV": 1.88, "sizes_of_the_largest_moments_within_atomic_spheres_μB": {"Mn": 4.09, "Mo": 0.55}}, "structure": {"cell": {"a": 4.697, "c": 9.436}, "sites": [["Mn", "2a", 0, 0, 0], ["Nb", "2a", 0, 0, 0.3413], ["Mo", "2a", 0, 0, 0.6666], ["O", "4c", 0.1898, 0.1898, 0.499], ["O", "4c", 0.2081, 0.2081, 0.8225], ["O", "4c", 0.215, 0.215, 0.1787]], "relaxed_in": "r²SCAN+U (U = 1.7 eV on Mn and 2.7 eV on Mo)", "starting_structure": "a calculated one from the Alexandria database"}, "ground_state": {"method": "r²SCAN+U", "program": "dft", "energy_above_hull_meV_per_atom": 52, "band_gap_eV": 0.98, "magnetic_order": "antiferromagnetic"}, "notes_on_the_results": {"notes": ["HSE06 can hold up moments and open a false gap in a compound of a 4d or 5d metal that is really a metal, as many ruthenates and molybdates are."]}, "run_times": {"this_property": ["HSE06 single point with band energies (36 atoms, 32 k-points, bands at 3 k-points, spin-polarised): 56 s on 32 vCPUs (AMD EPYC)."]}}